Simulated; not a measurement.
{"formula": "V6Cr5Ir", "space_group": "Immm", "property": "magnetocrystalline anisotropy and orbital moments", "method": {"name": "r²SCAN with spin–orbit coupling, in the projected form, by second variation, summed by tetrahedra, without the spins' canting", "program": "dft", "known_error": "On 20 ferromagnetic metals in our tests, given their measured structures and orders, it had the measured easy direction for 16 and the anisotropy constant within a factor of two for 10, but another order can reverse its sign. r²SCAN has no unique form for spins that can tilt. On 60 random magnets with small cells, in the DFT code but with smearing, older PAW data and coarser k-meshes, the spin–orbit part in its multicollinear form, which we trust less, differed from the projected form's by a median of 21%, and had the other sign for 6."}, "notes": ["In the calculated order, spins are opposed in all of the Cr3–V2 pairs at 2.52 Å and in all of the Cr2–V1 pairs at 2.53 Å. An element's sites are numbered as they come in the structure. The real crystal's pattern can be another.", "The anisotropy is for 0 K, and includes the dipolar energy. We haven't tested the orbital moments against measurements.", "The remaining notes are on the crystal's structure and ground state.", "r²SCAN puts the magnetic metals Cr, Fe and Co too low in energy beside many of their compounds, so one that has been made can seem unstable, most of all where that element is among its competing phases.", "r²SCAN can give a metal moments that are too large, or that the real one lacks, and can choose the wrong order."], "caution": "Some of these results are doubtful; see the notes after them.", "structure": {"cell": {"a": 4.184, "b": 5.913, "c": 12.477}, "sites": [["V", "4g", 0, 0.2429, 0], ["V", "8l", 0, 0.2532, 0.3309], ["Cr", "2b", 0, 0.5, 0.5], ["Cr", "4i", 0, 0, 0.1667], ["Cr", "4j", 0.5, 0, 0.3339], ["Ir", "2c", 0.5, 0.5, 0]], "relaxed_in": "r²SCAN", "starting_structure": "a calculated one from the Alexandria database"}, "values": {"anisotropy_constant_MJ_per_m3": 0.033, "anisotropy_energy_meV_per_magnetic_atom": 0.0029, "easy_axis": "b", "hard_axis": "c", "direction_is_clear_of_the_k_point_error": false, "spin_magnetisation_T": 0.15, "orbital_moments_μB": {"spins along b": {"V1": -0.024, "V2": -0.025, "Cr1": 0.002, "Cr2": -0.007, "Cr3": 0.008, "Ir": 0.046}, "spins along a": {"V1": -0.021, "V2": -0.025, "Cr1": 0.01, "Cr2": -0.005, "Cr3": 0.003, "Ir": 0.046}}}, "ground_state": {"method": "r²SCAN", "program": "dft", "energy_above_hull_meV_per_atom": 34, "magnetic_order": "ferrimagnetic"}, "notes_on_the_results": {"notes": ["Spin–orbit coupling is added to the collinear state by second variation. In r²SCAN the spin moments within atomic spheres are V1 −1.00, V2 −1.03, Cr1 1.63, Cr2 1.59, Cr3 1.70, Ir 0.25 μB. The magnetic atoms are taken to be those of V1, V2, Cr1, Cr2 and Cr3.", "The easiest direction comes out as b. Spins along a cost 0.0029 meV per magnetic atom more, and along c, the hardest, 0.0043. The barrier between the first two is K = 0.033 MJ/m³, to within about 0.048 from the k-points and how they are summed. K is too near its error, so which direction is easier isn't settled.", "In meV per magnetic atom, the energy along a less that along b is made of −0.0020 from spin–orbit coupling in second variation with smearing, +0.0050 from removing the smearing and −0.0001 from the dipolar fields between the atoms (without a sample's shape). Half the change in each element's spin–orbit energy is V +0.0055, Cr −0.0014, Ir −0.0073. That splits what two elements cause together equally between them, and would add up to the first part if second order were exact. The shares leave out what removing the smearing adds, so they are at best a rough guide to which element causes the anisotropy.", "Orbital moments are means over a site's atoms, projected on orthogonalised (Löwdin) atomic orbitals, in second variation, and positive where parallel to the atom's spin.", "The anisotropy field 2|K|/M would be 0.55 T and the hardness 1.35, but no field, magnetic hardness or energy product is given as a value, since K's sign isn't settled.", "The elements' parts nearly cancel, so second variation may be far off a self-consistent result.", "The dipolar part is summed over the spin density of the run without spin–orbit coupling. It leaves out each atom's field on itself, taking an atom to be all the points that lie nearest to it.", "In its projected form, r²SCAN sees the spin density only along the direction that is being tested, so a tilt of the spins away from that direction has no exchange field. Symmetry lets the spins cant when they lie along some of these directions. The projected form leaves out the energy of that canting, which can exceed the whole anisotropy, and reverse its sign.", "The finest k-mesh has 1,944 points. The directions' energies are summed on it by tetrahedra, which have no smearing but converge more slowly with the k-mesh. The density, the spin and orbital moments and the elements' shares have a Gaussian smearing of 0.1 eV. The PAW data and the cutoff, of 627 eV, are the defaults of the DFT code."]}, "run_times": {"this_property": ["r²SCAN single point (12 atoms, 243 k-points, spin-polarised): 47 s on 4 vCPUs (Intel Xeon).", "NumPy and SciPy, dipolar sum over the spin density: 8 s on 4 vCPUs (Intel Xeon).", "r²SCAN single point with force-theorem magnetic anisotropy, continued from the converged state (12 atoms, 243 k-points, 1,944-point k-mesh for the non-self-consistent bands, spin-polarised): 7.2 min on 4 vCPUs (Intel Xeon).", "Together these used 33 vCPU-minutes."]}}